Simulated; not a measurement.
{"material": "Mo₂B on AlN(10-10)", "family": "contacts to nitride semiconductors", "design": {"semiconductor": "AlN", "face": "(10-10)", "contact": "Mo2B"}, "name": "Mo₂B on AlN(10-10)", "semiconductor": "AlN", "semiconductor_face": "(10-10)", "contact": "Mo2B", "contact_structure": "relaxed from COD 1511240", "contact_space_group": "I4/mcm", "spin": "none, so any magnetic order is left out", "terminating_element": null, "segregated_element": null, "method": "Periodic cells of alternating semiconductor and contact, each with two interfaces and its own orientation of the contact, which takes the strain. The learned potential PET-MAD chose each cell's endings and arrangement. Our DFT code then relaxed all but the semiconductor's middle in r²SCAN (PAW, 480 eV). A barrier joins r²SCAN's Fermi level to the bulk's HSE06 band edges through the electrostatic potential in that middle, with spin–orbit coupling in the valence edge. It and the interface energy are means of the cell's two interfaces. The interface energy is against the bulk semiconductor and the strained contact, whose strain energy is the learned potential's, at the chemical potentials given, which are in the middle of any range that is left free, and against the pure element for any added atoms. That with no reservoir has each cell at the potentials that favour it least, of those that the two crystals allow. A relaxation has settled once its forces are under 0.12 eV/Å and the next step promises under 0.03 eV, or once they are under 0.35 eV/Å and two steps have gained under 0.03 eV.", "check_against_measurements": {"summary": "This method failed its comparison with measurements on such contacts. Against published electron barriers of 13 contacts on GaN and AlN, it was 1.16 eV off (root mean square), though studies of n-type and p-type layers differ by more than that among themselves. Within one study, the difference between two contacts was 1.00 eV off, which is worse than the 0.42 eV of predicting none. AlGaN₂, BN, most compounds and interface energies are unchecked. That comparison came before the search was made to favour stoichiometric faces, and a rerun of most of its cases was still worse than predicting none. The calculated gaps of GaN and AlN are 3.15 and 5.61 eV, against a measured 3.43 (Liu et al., MRS Proceedings) and 6.02 (Physical Review B 82, 075208, 2010). So these values are this method's, and aren't known to be a real contact's.", "properties": {}}, "notes": ["with one cell, the barrier is that of the arrangement found, and another search could give a different one", "every interface is clean and at 0 K; the search lets the outer 3 to 4 Å of each crystal mix, which for a reactive metal can take up most or all of the contact, as that may be only 11 Å thick", "the search is short and can miss the lowest arrangement, and the barriers have no image lowering or band bending", "the k-mesh is shifted to leave out the zone's centre, so states at a band's very edge aren't sampled; a negative barrier means that the Fermi level lies in the band, and its size is rough", "VASP supplied the band edges' small steps from the k-mesh to the true extrema, and the spin–orbit shift", "in choosing the cells, any more or less N than a stoichiometric face has was priced at whichever end of the semiconductor's range of chemical potentials favours it least"], "electron_barrier_eV": 2.78, "hole_barrier_eV": 2.83, "hse06_band_gap_eV": 5.61, "interface_energy_J_per_m2": 3.15, "interface_energy_with_no_reservoir_J_per_m2": 3.27, "values_are": "means over the cells", "cells_without_a_result": 0, "barrier_standard_error_eV": 0.27, "barrier_standard_error_is": "from the 0.27 eV by which such a contact's cells usually scatter", "chemical_potentials_against_the_elements_eV": {"Al": -1.63, "N": -1.63, "Mo": -0.25, "B": -0.49}, "cells": [{"contact_face": "(001)", "contact_strains_percent": [6.8, -5.7], "area_angstrom2": 61.8, "formula": "Al72B22Mo40N72", "electron_barrier_eV": 2.78, "hole_barrier_eV": 2.83, "interface_energy_J_per_m2": 3.15, "k_mesh": [4, 4, 1], "largest_force_eV_per_angstrom": 0.103, "relaxation_settled": true, "thickest_mixed_layer_angstrom": 0.0, "contact_atoms": 62, "contact_atoms_over_3.6_angstrom_from_the_semiconductors": 38, "structure_from_the_learned_potential": {"lattice_angstrom": [[3.106, 4.974, 0.0], [-9.318, 4.974, 0.0], [-1.581, -2.187, 36.606]], "species": ["B", "B", "B", "B", "Mo", "Mo", "Mo", "Mo", "Mo", "Mo", "Mo", "Mo", "B", "B", "B", "N", "N", "Al", "Al", "N", "Al", "N", "Al", "Al", "Al", "Al", "N", "N", "Al", "N", "N", "N", "N", "N", "Al", "N", "Al", "Al", "Al", "N", "N", "N", "N", "Al", "Al", "Al", "Al", "Al", "N", "Al", "N", "Al", "N", "Al", "N", "Al", "N", "Al", "N", "Al", "N", "Al", "N", "Al", "N", "Al", "N", "Al", "N", "Al", "N", "Al", "N", "Al", "N", "Al", "N", "Al", "N", "Al", "N", "Al", "N", "Al", "N", "Al", "N", "Al", "N", "Al", "N", "Al", "N", "Al", "N", "Al", "N", "Al", "N", "Al", "N", "Al", "N", "Al", "N", "Al", "N", "Al", "N", "Al", "N", "Al", "N", "Al", "N", "Al", "N", "Al", "N", "Al", "N", "Al", "N", "Al", "N", "Al", "N", "Al", "N", "Al", "Al", "Al", "N", "N", "N", "Al", "Al", "Al", "N", "N", "Al", "N", "N", "N", "N", "Al", "N", "N", "Al", "Al", "Al", "Al", "Al", "N", "Al", "N", "Al", "N", "N", "B", "B", "B", "Mo", "Mo", "Mo", "Mo", "Mo", "Mo", "Mo", "Mo", "B", "B", "B", "B", "Mo", "Mo", "Mo", "Mo", "Mo", "Mo", "Mo", "Mo", "B", "B", "B", "B", "Mo", "Mo", "Mo", "Mo", "Mo", "Mo", "Mo", "Mo", "B", "B", "B", "B", "Mo", "Mo", "Mo", "Mo", "Mo", "Mo", "Mo", "Mo"], "cartesian_positions_angstrom": [[-2.691, 2.053, -14.996], [-7.297, 4.542, -15.028], [-3.443, 5.883, -14.751], [1.109, 3.22, -14.484], [-5.556, 5.842, -13.781], [-1.41, 5.837, -13.623], [-3.748, 3.712, -13.663], [-1.017, 3.175, -13.57], [1.407, 5.376, -13.583], [-8.264, 5.97, -13.586], [-3.272, 8.077, -13.458], [-6.307, 8.162, -13.228], [-3.501, 5.866, -13.056], [0.914, 3.173, -12.631], [-2.845, 2.13, -12.496], [0.064, 3.17, -11.302], [-3.122, 3.042, -11.272], [0.014, 5.082, -11.217], [-6.25, 4.975, -11.224], [-3.148, 8.093, -11.219], [-6.237, 9.967, -11.155], [-6.182, 8.118, -11.112], [-3.127, 4.988, -11.169], [-1.497, 2.504, -10.346], [-4.646, 7.447, -10.334], [-1.624, 7.474, -10.347], [-7.781, 5.62, -10.328], [-1.566, 5.57, -10.319], [-7.716, 7.483, -10.294], [1.554, 5.607, -10.266], [-4.68, 5.544, -10.292], [-1.539, 3.094, -8.572], [-4.66, 3.071, -8.553], [-4.656, 8.05, -8.533], [-7.769, 4.971, -8.507], [1.544, 3.089, -8.521], [-1.549, 4.989, -8.496], [1.552, 4.981, -8.475], [-4.673, 4.969, -8.492], [-3.11, 5.563, -7.626], [-6.222, 5.57, -7.624], [-0.002, 5.579, -7.619], [0.003, 0.6, -7.62], [-3.104, 2.501, -7.638], [-3.109, 7.465, -7.622], [-6.207, 7.469, -7.618], [-0.0, 2.496, -7.617], [-3.106, 4.985, -5.818], [-3.103, 3.087, -5.849], [-0.001, 4.99, -5.815], [-0.003, 3.09, -5.838], [-6.214, 4.986, -5.818], [-3.104, 8.06, -5.839], [0.002, 0.012, -5.816], [-6.212, 8.062, -5.836], [-4.659, 2.501, -4.931], [-1.553, 5.576, -4.931], [-1.553, 2.501, -4.931], [1.553, 5.576, -4.931], [-4.659, 7.475, -4.931], [-4.659, 5.576, -4.931], [1.553, 2.501, -4.931], [-7.765, 5.576, -4.931], [-1.553, 4.988, -3.138], [-1.553, 3.089, -3.138], [1.553, 4.988, -3.138], [1.553, 3.089, -3.138], [-4.659, 4.988, -3.138], [-4.659, 3.089, -3.138], [-7.765, 4.988, -3.138], [-4.659, 8.062, -3.138], [-3.106, 2.501, -2.242], [0.0, 5.576, -2.242], [0.0, 2.501, -2.242], [0.0, 0.602, -2.242], [-3.106, 7.475, -2.242], [-3.106, 5.576, -2.242], [-6.212, 7.475, -2.242], [-6.212, 5.576, -2.242], [0.0, 4.988, -0.448], [0.0, 3.089, -0.448], [0.0, 0.014, -0.448], [-6.212, 8.062, -0.448], [-3.106, 4.988, -0.448], [-3.106, 3.089, -0.448], [-6.212, 4.988, -0.448], [-3.106, 8.062, -0.448], [-1.553, 2.501, 0.448], [1.553, 5.576, 0.448], [1.553, 2.501, 0.448], [-7.765, 5.576, 0.448], [-4.659, 2.501, 0.448], [-1.553, 5.576, 0.448], [-4.659, 7.475, 0.448], [-4.659, 5.576, 0.448], [1.553, 4.988, 2.242], [1.553, 3.089, 2.242], [-7.765, 4.988, 2.242], [-4.659, 8.062, 2.242], [-1.553, 4.988, 2.242], [-1.553, 3.089, 2.242], [-4.659, 4.988, 2.242], [-4.659, 3.089, 2.242], [0.0, 2.501, 3.138], [0.0, 0.602, 3.138], [-6.212, 7.475, 3.138], [-6.212, 5.576, 3.138], [-3.106, 2.501, 3.138], [0.0, 5.576, 3.138], [-3.106, 7.475, 3.138], [-3.106, 5.576, 3.138], [0.0, 0.014, 4.931], [-6.212, 8.062, 4.931], [-6.212, 4.988, 4.931], [-3.106, 8.062, 4.931], [0.0, 4.988, 4.931], [0.0, 3.089, 4.931], [-3.106, 4.988, 4.931], [-3.106, 3.089, 4.931], [1.55, 2.501, 5.819], [-7.769, 5.577, 5.842], [-4.661, 7.473, 5.809], [-4.66, 5.574, 5.835], [-1.55, 2.5, 5.82], [1.553, 5.576, 5.848], [-4.655, 2.5, 5.814], [-1.549, 5.575, 5.841], [-1.542, 4.983, 7.626], [-4.665, 8.063, 7.6], [-4.668, 4.985, 7.623], [1.563, 4.987, 7.64], [-7.776, 4.99, 7.636], [1.543, 3.092, 7.618], [-4.646, 3.083, 7.618], [-1.541, 3.087, 7.624], [-3.11, 7.468, 8.455], [-6.218, 7.47, 8.472], [-3.088, 2.49, 8.49], [-3.099, 5.57, 8.519], [-6.224, 5.572, 8.538], [0.004, 2.496, 8.515], [0.009, 5.568, 8.571], [-0.008, 0.609, 8.583], [-3.113, 8.065, 10.247], [-6.202, 8.103, 10.248], [-3.136, 4.98, 10.298], [-3.065, 3.085, 10.302], [0.014, 3.094, 10.341], [0.062, 4.981, 10.362], [-6.24, 4.993, 10.353], [-9.3, 5.023, 10.411], [-4.667, 7.419, 11.072], [-4.658, 2.568, 11.12], [-4.662, 5.577, 11.143], [-7.712, 7.501, 11.179], [-1.575, 5.613, 11.233], [-1.532, 2.504, 11.263], [-7.757, 5.63, 11.281], [1.553, 5.558, 11.396], [-1.292, 4.779, 12.455], [-5.055, 3.497, 12.998], [-5.831, 7.436, 12.986], [-4.769, 5.644, 13.425], [0.581, 5.94, 13.494], [-7.622, 6.155, 13.5], [2.367, 4.102, 13.592], [-2.166, 6.388, 13.637], [-2.951, 3.513, 13.612], [-0.179, 3.26, 13.644], [-4.044, 8.571, 13.631], [-0.353, 1.18, 14.592], [-5.046, 3.602, 14.708], [-5.866, 7.328, 14.785], [-1.136, 4.852, 15.036], [0.993, 4.932, 15.919], [-3.722, 7.371, 15.889], [1.358, 2.354, 15.944], [-3.312, 4.79, 15.898], [-5.599, 9.482, 15.892], [-0.923, 6.958, 15.979], [-1.403, 2.715, 15.949], [-6.089, 5.251, 15.902], [-1.165, 4.833, 16.91], [-5.828, 7.364, 16.905], [-0.38, 1.131, 17.342], [-5.062, 3.62, 17.318], [-2.911, 3.66, 18.309], [-7.547, 6.169, 18.297], [0.565, 6.043, 18.317], [-4.091, 8.573, 18.26], [-0.131, 3.265, 18.315], [-4.817, 5.752, 18.282], [-2.194, 6.451, 18.286], [-6.857, 8.948, 18.296], [-5.059, 3.629, 19.24], [-0.383, 1.139, 19.246], [-1.165, 4.829, 19.707], [-5.826, 7.376, 19.681], [-3.668, 7.41, 20.593], [0.976, 4.868, 20.728], [-3.298, 4.833, 20.694], [1.372, 2.302, 20.734], [-0.918, 6.966, 20.629], [-5.611, 9.494, 20.65], [-6.097, 5.26, 20.639], [-1.394, 2.692, 20.691]]}, "structure_relaxed_in_r2scan": {"lattice_angstrom": [[3.106, 4.974, 0.0], [-9.318, 4.974, 0.0], [-1.484, -2.177, 36.746]], "species": ["B", "B", "B", "B", "Mo", "Mo", "Mo", "Mo", "Mo", "Mo", "Mo", "Mo", "B", "B", "B", "N", "N", "Al", "Al", "N", "Al", "N", "Al", "Al", "Al", "Al", "N", "N", "Al", "N", "N", "N", "N", "N", "Al", "N", "Al", "Al", "Al", "N", "N", "N", "N", "Al", "Al", "Al", "Al", "Al", "N", "Al", "N", "Al", "N", "Al", "N", "Al", "N", "Al", "N", "Al", "N", "Al", "N", "Al", "N", "Al", "N", "Al", "N", "Al", "N", "Al", "N", "Al", "N", "Al", "N", "Al", "N", "Al", "N", "Al", "N", "Al", "N", "Al", "N", "Al", "N", "Al", "N", "Al", "N", "Al", "N", "Al", "N", "Al", "N", "Al", "N", "Al", "N", "Al", "N", "Al", "N", "Al", "N", "Al", "N", "Al", "N", "Al", "N", "Al", "N", "Al", "N", "Al", "N", "Al", "N", "Al", "N", "Al", "N", "Al", "N", "Al", "Al", "Al", "N", "N", "N", "Al", "Al", "Al", "N", "N", "Al", "N", "N", "N", "N", "Al", "N", "N", "Al", "Al", "Al", "Al", "Al", "N", "Al", "N", "Al", "N", "N", "B", "B", "B", "Mo", "Mo", "Mo", "Mo", "Mo", "Mo", "Mo", "Mo", "B", "B", "B", "B", "Mo", "Mo", "Mo", "Mo", "Mo", "Mo", "Mo", "Mo", "B", "B", "B", "B", "Mo", "Mo", "Mo", "Mo", "Mo", "Mo", "Mo", "Mo", "B", "B", "B", "B", "Mo", "Mo", "Mo", "Mo", "Mo", "Mo", "Mo", "Mo"], "cartesian_positions_angstrom": [[-2.838, 2.013, -15.05], [-7.467, 4.481, -14.995], [-3.54, 5.906, -14.787], [1.048, 3.258, -14.602], [-5.665, 5.818, -13.832], [-1.501, 5.876, -13.674], [-3.869, 3.704, -13.752], [-1.1, 3.162, -13.676], [1.239, 5.358, -13.611], [-8.365, 6.066, -13.665], [-3.39, 8.087, -13.432], [-6.405, 8.168, -13.306], [-3.61, 5.848, -13.077], [0.808, 3.217, -12.585], [-2.906, 2.189, -12.515], [0.041, 3.178, -11.237], [-3.122, 3.03, -11.222], [0.028, 5.086, -11.217], [-6.242, 5.013, -11.248], [-3.157, 8.115, -11.229], [-6.229, 9.978, -11.19], [-6.193, 8.121, -11.13], [-3.124, 4.978, -11.195], [-1.506, 2.509, -10.335], [-4.658, 7.465, -10.35], [-1.635, 7.477, -10.359], [-7.779, 5.621, -10.306], [-1.57, 5.578, -10.323], [-7.718, 7.484, -10.304], [1.567, 5.618, -10.251], [-4.672, 5.564, -10.289], [-1.54, 3.105, -8.545], [-4.666, 3.079, -8.546], [-4.658, 8.057, -8.526], [-7.768, 4.98, -8.522], [1.548, 3.096, -8.51], [-1.549, 4.999, -8.515], [1.558, 4.989, -8.489], [-4.672, 4.981, -8.512], [-3.108, 5.569, -7.624], [-6.219, 5.574, -7.618], [-0.001, 5.584, -7.618], [0.006, 0.604, -7.61], [-3.106, 2.508, -7.644], [-3.111, 7.472, -7.629], [-6.207, 7.473, -7.625], [0.001, 2.501, -7.62], [-3.106, 4.987, -5.828], [-3.105, 3.088, -5.84], [-0.001, 4.992, -5.826], [-0.002, 3.092, -5.828], [-6.213, 4.986, -5.827], [-3.104, 8.06, -5.831], [0.003, 0.012, -5.823], [-6.212, 8.061, -5.828], [-4.659, 2.501, -4.931], [-1.553, 5.576, -4.931], [-1.553, 2.501, -4.931], [1.553, 5.576, -4.931], [-4.659, 7.475, -4.931], [-4.659, 5.576, -4.931], [1.553, 2.501, -4.931], [-7.765, 5.576, -4.931], [-1.553, 4.988, -3.138], [-1.553, 3.089, -3.138], [1.553, 4.988, -3.138], [1.553, 3.089, -3.138], [-4.659, 4.988, -3.138], [-4.659, 3.089, -3.138], [-7.765, 4.988, -3.138], [-4.659, 8.062, -3.138], [-3.106, 2.501, -2.242], [0.0, 5.576, -2.242], [0.0, 2.501, -2.242], [0.0, 0.602, -2.242], [-3.106, 7.475, -2.242], [-3.106, 5.576, -2.242], [-6.212, 7.475, -2.242], [-6.212, 5.576, -2.242], [0.0, 4.988, -0.448], [0.0, 3.089, -0.448], [0.0, 0.014, -0.448], [-6.212, 8.062, -0.448], [-3.106, 4.988, -0.448], [-3.106, 3.089, -0.448], [-6.212, 4.988, -0.448], [-3.106, 8.062, -0.448], [-1.553, 2.501, 0.448], [1.553, 5.576, 0.448], [1.553, 2.501, 0.448], [-7.765, 5.576, 0.448], [-4.659, 2.501, 0.448], [-1.553, 5.576, 0.448], [-4.659, 7.475, 0.448], [-4.659, 5.576, 0.448], [1.553, 4.988, 2.242], [1.553, 3.089, 2.242], [-7.765, 4.988, 2.242], [-4.659, 8.062, 2.242], [-1.553, 4.988, 2.242], [-1.553, 3.089, 2.242], [-4.659, 4.988, 2.242], [-4.659, 3.089, 2.242], [0.0, 2.501, 3.138], [0.0, 0.602, 3.138], [-6.212, 7.475, 3.138], [-6.212, 5.576, 3.138], [-3.106, 2.501, 3.138], [0.0, 5.576, 3.138], [-3.106, 7.475, 3.138], [-3.106, 5.576, 3.138], [0.0, 0.014, 4.931], [-6.212, 8.062, 4.931], [-6.212, 4.988, 4.931], [-3.106, 8.062, 4.931], [0.0, 4.988, 4.931], [0.0, 3.089, 4.931], [-3.106, 4.988, 4.931], [-3.106, 3.089, 4.931], [1.551, 2.5, 5.826], [-7.769, 5.575, 5.837], [-4.661, 7.474, 5.82], [-4.66, 5.575, 5.828], [-1.55, 2.501, 5.828], [1.555, 5.575, 5.837], [-4.656, 2.5, 5.824], [-1.55, 5.575, 5.832], [-1.542, 4.988, 7.631], [-4.665, 8.065, 7.603], [-4.67, 4.99, 7.628], [1.566, 4.988, 7.639], [-7.776, 4.992, 7.645], [1.547, 3.092, 7.613], [-4.646, 3.087, 7.617], [-1.542, 3.09, 7.62], [-3.11, 7.474, 8.477], [-6.219, 7.477, 8.496], [-3.088, 2.497, 8.507], [-3.103, 5.574, 8.509], [-6.223, 5.58, 8.531], [0.005, 2.496, 8.52], [0.015, 5.576, 8.543], [-0.008, 0.606, 8.576], [-3.109, 8.081, 10.248], [-6.212, 8.108, 10.262], [-3.141, 4.976, 10.302], [-3.072, 3.086, 10.307], [0.011, 3.103, 10.309], [0.065, 4.985, 10.345], [-6.236, 5.006, 10.365], [-9.31, 5.024, 10.434], [-4.658, 7.448, 11.102], [-4.66, 2.551, 11.139], [-4.657, 5.601, 11.141], [-7.734, 7.513, 11.202], [-1.559, 5.593, 11.153], [-1.525, 2.503, 11.266], [-7.758, 5.638, 11.28], [1.539, 5.573, 11.372], [-1.322, 4.888, 12.45], [-5.046, 3.462, 13.029], [-5.854, 7.456, 12.992], [-4.823, 5.636, 13.414], [0.56, 5.91, 13.592], [-7.644, 6.125, 13.531], [2.354, 4.085, 13.664], [-2.23, 6.391, 13.746], [-2.904, 3.578, 13.675], [-0.237, 3.312, 13.676], [-4.058, 8.536, 13.67], [-0.367, 1.195, 14.624], [-5.025, 3.633, 14.737], [-5.885, 7.298, 14.826], [-1.192, 4.824, 15.105], [0.95, 4.934, 16.008], [-3.73, 7.404, 15.965], [1.333, 2.293, 15.986], [-3.355, 4.759, 15.992], [-5.646, 9.454, 15.949], [-0.989, 6.936, 16.035], [-1.419, 2.699, 16.008], [-6.079, 5.244, 15.955], [-1.207, 4.803, 17.003], [-5.855, 7.35, 16.976], [-0.42, 1.109, 17.399], [-5.1, 3.598, 17.393], [-2.943, 3.672, 18.375], [-7.593, 6.185, 18.356], [0.531, 5.993, 18.39], [-4.122, 8.533, 18.345], [-0.202, 3.234, 18.381], [-4.882, 5.735, 18.359], [-2.201, 6.443, 18.361], [-6.864, 8.936, 18.357], [-5.09, 3.608, 19.328], [-0.422, 1.115, 19.334], [-1.202, 4.807, 19.768], [-5.856, 7.364, 19.746], [-3.724, 7.387, 20.683], [0.926, 4.869, 20.791], [-3.333, 4.782, 20.761], [1.332, 2.239, 20.764], [-0.976, 6.941, 20.714], [-5.664, 9.442, 20.732], [-6.097, 5.253, 20.73], [-1.413, 2.672, 20.767]]}}], "notes_on_the_results": {"notes": ["the search could add or remove atoms at the chemical potentials given, as if from a reservoir, and the interface energy includes what that gained; had the two crystals been their only source, with pure elements left over, the same cells would give 3.27 J/m², or less if those elements reacted in turn"]}, "run_times": ["structure search with the learned potential PET-MAD (206 atoms): 646 s on 16 vCPUs (Intel Xeon).", "r²SCAN relaxation in our DFT code (206 atoms): 315 s on 16 vCPUs (Intel Xeon).", "r²SCAN single point in our DFT code (206 atoms): 955 s on 16 vCPUs (Intel Xeon)."]}